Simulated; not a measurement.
{"what": "Modifying a surface, as before an etch: added I, on bare Ge(100), with buckled dimers (p(2×2))", "coverage": "16 I atoms in the cell, which is 12.5 per nm², or 2 for each (1×1) cell of the unreconstructed face", "series": "The coverage changes, through 2, 4, 6, 8, 10, 12 and 16 in the cell.", "method": "Plane-wave PAW DFT in our DFT code, with a smooth cutoff centred on 570 eV, a Γ-centred 3×3 mesh, a dipole correction, and Gaussian smearing of 0.02 eV, extrapolated to zero. Slabs and gases were relaxed in r²SCAN+rVV10. RPBE, rev-vdW-DF2 and HSE06 are single points on the r²SCAN+rVV10 structures and lattice, and of those only rev-vdW-DF2 has dispersion. The cell keeps the untreated lattice, so a modified layer can be strained. Energies have no zero-point, thermal or spin–orbit terms, and none is a barrier. Each slab's energy had a search for lower electronic states, spin-polarised ones included (a lighter one in HSE06). Each gas is the lowest of a few shapes, in each functional's own lowest spin, which needn't be the measured ground state.", "starting_surface": "Ge₅₆H₁₆, over 128.0 Å². The slab was cut from the bulk crystal, with 7 atomic layers and an H-capped back. The lowest 2 layers and their H are held. The p(2×2) buckling stands in for the real face's closely related c(4×2).", "search": "Basin hopping with short anneals, on the learned potentials PET-MAD-XS and PET-MAD-S (1.6), which have no spin, tried 15,278 structures, with the added atoms on the surface, in its bonds and beneath it. From the lowest, 400 more were tried on another learned potential. In at least one round the lowest there didn't count, as part of its layer had come off or stood too high. The lowest structures on like materials and with other added elements were also tried here, first on a learned potential. The surface's own atoms could move, but none was added or lost. A structure didn't count if a molecule had come off, if two like added atoms had bonded, if one lay among the held atoms, or if it stood over 6 Å above the starting top. As that limit had refused lower structures here, a last search of 4,189 more, and then on the other potential, allowed 9 Å. DFT calculated 26 of them and relaxed 17, with PET-MAD-S choosing the optimiser's steps. The lowest in this cell needn't be the real surface's form, nor one that it can reach.", "known_errors": "This kind's check against measurements passed for structures, and missed for energies and levels. In r²SCAN+rVV10, 25 bond lengths of adatoms on metals, Si and Ge were off by a mean 1.3% (0.03 Å), and the commonest site was right in all 30 layers, though for I on Ni(100) the lowest structure was a rebuilt one, and not the measured overlayer. It overbound H, O, Cl and I on metals by a mean 12% of the bond to the free atom (0.41 eV in 14 cases, against a mark of 8%), and by 28% in the four with a halogen. On those 14, rev-vdW-DF2 erred by 12% and RPBE by 5%. They take the lowest calculated coverage, which can be below the measured one. In r²SCAN+rVV10, eight changes of a work function, ionisation energy or electron affinity were off by a mean 38% (0.51 eV, against a mark of 25%), and 11 of 12 measured signs were right. The largest error was 87% (2.6 eV), for O on diamond, where the search found a rebuilt layer that the real surface needn't have. No binding energy was checked on a semiconductor. Against nine measured enthalpies of reactions among main-group gases, the bare electronic energies were off by a mean 2% (0.16 eV) in r²SCAN+rVV10, 8% in RPBE, 5% in rev-vdW-DF2 and 2% in HSE06. Against four of tungsten's fluorides, which also lack spin–orbit coupling, r²SCAN+rVV10 overbound by a mean 7% (0.9 eV). Removal energies haven't been checked against measurements, and aren't etch rates. They can jump by several eV between coverages, with how well the hole heals. Of about 1,600 whose remaining atoms another calculation also reached, a fifth were over 10% lower with the rest in its lowest known form. RPBE's removal energies can be far below the others'. In one test each on Si, TiN and HfO₂, relaxing the slabs in RPBE at its own volume raised them by 1, 5 and 19% (up to 0.65 eV), which closed under a fifth of that difference. A second search, twice as hard and from another seed, ended over 0.05 eV a cell above or below the first in 3 of 78 plain overlayers, and in 33 of 76 rebuilt layers. Those 33 differed by a median 3% of the mean reaction energy (0.04 eV), and four by over 10%. On the same structures and one k-point, VASP differed from our DFT code by a mean 0.7% in both 173 reaction energies (0.01 eV) and 100 removal energies (0.03 eV). Lower structures can still have been missed. A rebuilt layer's shift of levels depends on the structure that its search ended in, which all the methods share. In 76 such layers a second search moved it by a mean 22% (0.24 eV) in r²SCAN+rVV10, and by up to 2 eV, with a change of sign. It moved 78 plain overlayers' shifts by a mean 4%, and seven of those by 0.05 to 0.5 eV.", "lowest_structure_in_r²SCAN+rVV10": "Back bonds broken in the cell: 13. Added atoms that lie beneath a neighbour: 3. Atoms other than H, N, O, S and halogens that lie over 1.2 Å from the starting places that they best match: 5 Ge (up to 7.2 Å; 5 lifted by over 1.5 Å, and at most 5.6). New bonds among the surface's own atoms: 1 Ge–Ge. DFT also reached a lower structure, which doesn't count, as an endless chain or sheet (Ge₄I₈ in the cell) had come off it. The lowest that doesn't count lies 0.15 eV a cell below this one (under 1% of the first reaction's size).", "reaction_energies_eV (negative is downhill)": [{"reaction": "1/2 I₂(g) → I(surface)", "mean_from_the_starting_surface": {"r²SCAN+rVV10": -1.03, "RPBE": -0.6, "rev-vdW-DF2": -1.01, "HSE06": -0.77}, "methods_on_its_sign": "they agree", "mean_from_12_to_16_in_the_cell": {"r²SCAN+rVV10": -0.66, "RPBE": -0.46, "rev-vdW-DF2": -0.89, "HSE06": -0.42}}, {"reaction": "I(g) → I(surface)", "mean_from_the_starting_surface": {"r²SCAN+rVV10": -2.08, "RPBE": -1.6, "rev-vdW-DF2": -2.13, "HSE06": -1.81}, "methods_on_its_sign": "they agree"}, {"reaction": "HI(g) → I(surface) + 1/2 H₂(g)", "mean_from_the_starting_surface": {"r²SCAN+rVV10": -0.98, "RPBE": -0.56, "rev-vdW-DF2": -1.0, "HSE06": -0.69}, "methods_on_its_sign": "they agree"}], "taking_off_an_atom": {"about": "The energy to take one atom of the surface into the gas, alone or with ligands from within 5 Å. PET-MAD-S ranked up to 12 unlike atoms that have enough within that reach, mostly with only their own and the nearest others, and DFT relaxed what the easiest of those left behind. That had no further search, so each value is an upper bound on its reaction's energy in this cell. A lone atom was taken from a modified site. Bonds and moves are net changes, since a like atom can drop into the hole. Only these products were tried.", "from_this_surface": [{"leaves_as": "GeI₄(g)", "its_unpaired_electrons_in_r²SCAN+rVV10": 0, "energy_eV": {"r²SCAN+rVV10": 1.64, "RPBE": -0.28, "rev-vdW-DF2": 1.86, "HSE06": 0.3}, "methods_on_the_sign": "they disagree, though the two with dispersion agree", "bonds_cut": {"Ge–I": 2}, "net_bonds_gained_by_the_rest": {"Ge–I": -1}, "its_ligands": "It had 3 of its 4 ligands, and took 1 from other atoms.", "atoms_tried": 5, "largest_move_of_the_rest_Å": 1.87}], "from_the_starting_surface": [{"leaves_as": "Ge(g)", "its_unpaired_electrons_in_r²SCAN+rVV10": 2, "energy_eV": {"r²SCAN+rVV10": 5.17, "RPBE": 4.04, "rev-vdW-DF2": 4.58, "HSE06": 4.93}, "methods_on_the_sign": "they agree", "bonds_cut": {"Ge–Ge": 3}, "atoms_tried": 4, "largest_move_of_the_rest_Å": 0.74}], "gave_no_value": ["GeI₂"]}, "the_modified_layer": {"about": "All in r²SCAN+rVV10, as means over each group. For the surface's own atoms, two numbers are the values before and after the modification. Bonds are judged by distance. A back bond joins two of the starting surface's atoms, other than H and terminal groups, and counts as broken once it's 25% longer or another atom has gone into it. ICOHP (more negative for a stronger covalent bond, and not a bond energy) and the bond order ICOBI come from our DFT code's own, still provisional projection, and compare only between bonds of the same elements. Bader's charges are left out where their basins are in doubt. Löwdin's depend on the projection, and show only trends.", "added_atoms": [{"atoms": "7 I, bonded to 2 Ge", "height_over_those_Å": 1.6, "Bader_charge_e": -0.28, "Löwdin_charge_e": 0.09, "I–Ge": {"length_Å": 2.776, "range_Å": [2.64, 2.94], "ICOHP_eV": -3.02, "ICOBI": 0.65}}, {"atoms": "6 I, bonded to 1 Ge", "height_over_those_Å": 0.95, "Bader_charge_e": -0.37, "Löwdin_charge_e": -0.09, "I–Ge": {"length_Å": 2.652, "range_Å": [2.58, 2.74], "ICOHP_eV": -3.98, "ICOBI": 0.86}}, {"atoms": "2 I, bonded to 2 Ge, with at least one of those over 0.6 Å above it", "height_over_those_Å": -1.3, "Bader_charge_e": -0.38, "Löwdin_charge_e": -0.05, "I–Ge": {"length_Å": 2.896, "range_Å": [2.78, 3.04], "ICOHP_eV": -2.29, "ICOBI": 0.53}}, {"atoms": "1 I, bonded to 1 Ge, with at least one of those over 0.6 Å above it", "height_over_those_Å": -1.38, "Bader_charge_e": -0.39, "Löwdin_charge_e": -0.1, "I–Ge": {"length_Å": 2.714, "ICOHP_eV": -3.39, "ICOBI": 0.79}}], "lowest_and_highest_added_atom_over_the_starting_top_Å": [-0.21, 6.52], "mean_distance_to_the_nearest_like_added_atom_Å": {"I": 3.96}, "the_surface's_atoms": [{"atoms": "10 Ge, bonded to 1 I of the added atoms", "rise_Å": -0.09, "Bader_charge_e": [-0.03, 0.2], "change_of_Löwdin_charge_e": 0.07, "back_bonds_an_atom": {"before": 3.8, "kept": 2.7, "broken": 1.1}, "kept_back_bonds": {"to": "Ge", "length_Å": [2.498, 2.492], "ICOHP_eV": [-4.76, -4.86], "ICOBI": [0.844, 0.85]}}, {"atoms": "1 lifted Ge, bonded to 2 I of the added atoms", "rise_Å": 3.29, "Bader_charge_e": [0.03, 0.55], "change_of_Löwdin_charge_e": -0.09, "back_bonds_an_atom": {"before": 3.0, "kept": 0.0, "broken": 3.0, "new": {"Ge": 1.0}}}, {"atoms": "3 lifted Ge, bonded to 3 I of the added atoms", "rise_Å": 4.39, "Bader_charge_e": [0.08, 0.71], "change_of_Löwdin_charge_e": 0.15, "back_bonds_an_atom": {"before": 3.0, "kept": 0.0, "broken": 3.0}}, {"atoms": "1 lifted Ge, bonded to 4 I of the added atoms", "rise_Å": 5.35, "Bader_charge_e": [0.03, 0.75], "change_of_Löwdin_charge_e": -0.03, "back_bonds_an_atom": {"before": 3.0, "kept": 0.0, "broken": 3.0}}], "broken_back_bonds_in_the_cell": 13}, "levels_eV": {"about": "The edges are the highest filled and lowest empty levels on the mesh, from the vacuum over the top face. The whole slab's are often states of its untreated back, so the upper half's take only levels with a third or more of their weight above about the starting slab's middle, and can jump by 1 eV or more as a level crosses that share. They are a thin slab's, which may be surface states, and aren't the bulk's ionisation energy or electron affinity.", "edges": {"r²SCAN+rVV10": {"before": {"whole_slab": [-4.97, -4.65], "upper_half": [-4.97, -4.65]}, "after": {"whole_slab": [-6.02, -5.25], "upper_half": [-6.02, -5.25]}}, "HSE06": {"before": {"whole_slab": [-5.07, -4.41], "upper_half": [-5.07, -4.41]}, "after": {"whole_slab": [-6.27, -5.18], "upper_half": [-6.27, -5.18]}}}, "rise_of_the_vacuum_level_over_the_held_atoms'_potential": {"r²SCAN+rVV10": 1.07, "RPBE": 1.07, "rev-vdW-DF2": 1.05, "HSE06": 1.25}}, "other_structures": {"others_that_r²SCAN+rVV10_relaxed_to_within_0.01_to_0.2_eV_a_cell": 1, "some_with_other_sites_or_bonds (which needn't be the next lowest)": [{"r²SCAN+rVV10_energy_above_this_one_eV_a_cell": 0.22, "added_atoms": "7 I bonded to 1 Ge; 6 I bonded to 2 Ge; 3 I bonded to 1 Ge, with at least one of those over 0.6 Å above it. Broken bonds of the surface's own: 13. New ones: 3."}, {"r²SCAN+rVV10_energy_above_this_one_eV_a_cell": 0.53, "added_atoms": "9 I bonded to 1 Ge; 6 I bonded to 2 Ge; 1 I bonded to 2 Ge, with at least one of those over 0.6 Å above it. Broken bonds of the surface's own: 14. New ones: 3."}, {"r²SCAN+rVV10_energy_above_this_one_eV_a_cell": 1.05, "added_atoms": "16 I bonded to 1 Ge. Broken bonds of the surface's own: 8. New ones: 4."}]}, "structure": {"about": "Relaxed in r²SCAN+rVV10, in Cartesian Å, and without its 48 deepest atoms.", "cell": [[11.313, 0.0, 0.0], [0.0, 11.313, 0.0], [0.0, 0.0, 29.0]], "added": ["I 2.18 1.80 18.19", "I 4.55 9.79 18.10", "I 4.21 5.48 17.56", "I 0.05 5.19 17.43", "I 7.70 4.35 15.51", "I 1.93 10.39 15.03", "I 8.04 0.16 14.62", "I 5.73 8.01 14.61", "I 11.26 2.57 14.42", "I 2.14 6.10 14.04", "I 4.23 2.36 13.23", "I 9.36 7.75 13.05", "I 8.45 2.81 11.56", "I 11.25 11.28 11.49", "I 2.87 8.55 11.48", "I 5.63 5.65 11.47"], "others": ["Ge 3.83 0.44 16.40", "Ge 2.20 3.97 16.20", "Ge 3.37 7.77 16.08", "Ge 10.14 5.03 14.88", "Ge 5.56 10.82 14.14", "Ge 2.28 3.42 11.73", "Ge 6.16 10.71 11.61", "Ge 8.01 8.96 11.22", "Ge 10.25 4.53 10.28", "Ge 1.12 6.73 10.24", "Ge 6.97 1.21 10.05", "Ge 1.60 1.64 10.01", "Ge 4.45 9.98 9.92", "Ge 3.96 4.11 9.92", "Ge 7.14 7.14 9.80", "Ge 9.80 9.82 9.77", "Ge 5.62 2.79 8.67", "Ge 8.62 5.55 8.65", "Ge 11.27 2.90 8.65", "Ge 0.09 8.35 8.63", "Ge 2.85 0.02 8.63", "Ge 2.75 5.76 8.58", "Ge 8.50 0.09 8.48", "Ge 5.60 8.44 8.44"]}, "run_times": ["r²SCAN+rVV10 relaxation of the starting surface in our DFT code, with other functionals' single points (72 atoms): 644 s on 16 vCPUs (AMD EPYC).", "r²SCAN+rVV10 relaxations of a gas in our DFT code, with other functionals' single points, 6 runs (1 to 5 atoms): 29 to 745 s each on 8 vCPUs (AMD EPYC).", "r²SCAN+rVV10 relaxations with the treatment undone, in our DFT code (72 atoms): 373 s on 16 vCPUs (Intel Xeon 6975P-C).", "r²SCAN+rVV10 relaxations of the surfaces that products leave behind, in our DFT code, with other functionals' single points, 2 runs (71 to 85 atoms): 2,861 to 5,592 s each on 16 vCPUs (AMD EPYC, AMD EPYC 9755).", "HSE06 single points in our DFT code, from r²SCAN+rVV10's states (71 atoms): 132 s on one H200.", "basin hopping on the learned potentials PET-MAD-XS and PET-MAD-S (1.6), 3 runs (88 atoms): 1,899 to 2,328 s each on 16 vCPUs (AMD EPYC, Intel Xeon).", "random changes to structures, with no calculation, 4 runs: 4 to 7 s each on 4 vCPUs (AMD EPYC, Intel Xeon).", "relaxations with a learned potential, and not DFT, 7 runs (88 atoms): 1 to 27 s each on one shared H100.", "r²SCAN+rVV10 relaxations of a coverage's candidates in our DFT code, with other functionals' single points, 3 runs (88 atoms): 2,406 to 5,457 s each on 16 vCPUs (AMD EPYC 9755, Intel Xeon, Intel Xeon Platinum 8488C).", "HSE06 single points in our DFT code, from r²SCAN+rVV10's states (88 atoms): 128 s on one H100."]}